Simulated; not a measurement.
{"formula": "Li3CrU2S6", "space_group": "P-1", "property": "effective masses", "method": {"name": "r²SCAN without spin–orbit coupling or phonons, as the bare bands' conductivity masses, averaged over each edge's carriers at 300 K", "program": "The DFT code and BoltzTraP2 26.3.1"}, "notes": ["A carrier's mass is the harmonic mean over directions.", "The distance to the next band is the least at one k-point, among the states within 0.1 eV of the edge.", "A density-of-states mass is that of one band with both spins which would hold as many carriers.", "The moments are held in their order, which a real crystal may have lost at 300 K. Another order, even of nearly the same energy, can halve or double a heavy mass.", "In reality an actinide's 5f bands are much changed by spin–orbit coupling and by correlation, which are left out, so the figures for any edge that is made of them are only a rough guide.", "Coordinates of k are in the reciprocal axes of the conventional cell.", "The remaining notes are on the crystal's structure and ground state.", "A partly filled 5f shell has several states in r²SCAN, and a calculation can end in one that is up to 0.1 eV per atom above the lowest, with another gap and another ranking of the magnetic orders. An order of the 5f electrons can distort a crystal far more here than it really does: in our tests it strained a cubic one by 3.5%.", "The ground state's moments on uranium are the spins alone, without the orbital moments that spin–orbit coupling brings. The real moments on uranium, and their order, may be quite different, or they may vanish.", "r²SCAN puts the filled 5f levels of uranium too high and the empty ones too low, so the real gap may be much wider than r²SCAN's.", "The ground state's two gaps alone don't show whether spin–orbit coupling has inverted the bands.", "r²SCAN can choose the wrong magnetic order, or give one to a crystal that really has none."], "caution": "Some of these results are doubtful; see the notes after them.", "values": {"electron_mass_mₑ": 5.0, "electron_masses_by_direction_mₑ": {"at 10° from [011]": 3.0, "at 13° from [11−1]": 5.6, "at 22° from [1−11]": 12}, "electron_density_of_states_mass_mₑ": 6.5, "effective_density_of_conduction_states_at_300_K_per_cm3": 4.1e+20, "conduction_bottom_at": "near k = (0.22, 0.27, 0.42)", "distance_to_the_next_conduction_band_of_its_spin_eV": 0.0, "distance_to_the_conduction_bottom_of_the_other_spin_eV": 0.5, "hole_mass_mₑ": 1.9, "hole_masses_by_direction_mₑ": {"at 5° from [011]": 0.96, "at 15° from [01−1]": 2.2, "at 16° from the normal to the bc plane": 9.2}, "hole_density_of_states_mass_mₑ": 1.7, "effective_density_of_valence_states_at_300_K_per_cm3": 5.6e+19, "valence_top_at": "zone-boundary point k = (0, 0.5, 0.5)", "distance_to_the_next_valence_band_of_its_spin_eV": 0.37, "distance_to_the_valence_top_of_the_other_spin_eV": 2.46}, "structure": {"cell": {"a": 6.527, "b": 6.659, "c": 6.664, "alpha": 61.08, "beta": 80.38, "gamma": 70.92}, "sites": [["Li", "1a", 0, 0, 0], ["Li", "2i", 0.0111, 0.3289, 0.3163], ["Cr", "1e", 0.5, 0.5, 0], ["U", "2i", 0.4982, 0.8332, 0.3366], ["S", "2i", 0.2367, 0.9269, 0.6624], ["S", "2i", 0.2601, 0.5794, 0.3058], ["S", "2i", 0.2614, 0.2691, 0.9967]], "relaxed_in": "r²SCAN", "starting_structure": "a calculated one from the Alexandria database"}, "ground_state": {"method": "r²SCAN", "program": "dft", "energy_above_hull_meV_per_atom": 60, "magnetic_order": "ferromagnetic", "kind_of_order_is_decided_in_this_method": false}, "notes_on_the_results": {"notes": ["HSE06 puts the conduction bottom at zone-boundary point k = (0.5, 0.5, 0), so the electrons' masses may differ from these.", "The gap of these bands, 0.11 eV, is well under HSE06's, 0.71, so their edges may be other states than the real ones, or have other shapes.", "The real crystal may be a metal, without these band edges.", "The remaining notes are on the crystal's structure and ground state.", "The crystal's relaxation began in space group C2/m with 12 atoms in the primitive cell, and didn't keep that symmetry.", "The magnetic order is undecided, since an order that lay near or below parallel spins in rougher runs has no final run on this structure."], "on_the_method": {"known_error": "We have no test on magnets or on bands as narrow as its electrons', whose masses depend strongly on the functional, and whose real carriers often hop as small polarons."}}, "run_times": {"this_property": ["r²SCAN single point with band energies, 6 runs (12 atoms, 180 k-points, spin-polarised): from 24 s (bands at 1 k-point) to 41 s (bands at 127 k-points) on 16 vCPUs (AMD EPYC), summing to 3.3 min.", "BoltzTraP2, band interpolation and Boltzmann transport (12 atoms, 6 bands, 651 irreducible k-points): 14 s on 4 vCPUs (AMD EPYC).", "Together these used 54 vCPU-minutes."]}}